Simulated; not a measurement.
{"material": "amorphous Ga₅₉Al₂₃W₁₃Sn₅ oxide", "family": "amorphous oxide semiconductors", "design": {"base": "Ga", "second": "W", "second_percent": 13, "third": "Sn", "third_percent": 5, "fourth": "Al", "fourth_percent": 23}, "nominal_atomic_percent": {"Al": 8.46, "Ga": 21.69, "O": 63.24, "Sn": 1.84, "W": 4.78}, "method": "One cell of this glass, which learned potentials quenched from the melt and DFT then relaxed. One cell's values scatter about the glass's. Springs kept the hot anions from pairing. So fast a quench leaves more disorder than a real glass has, and the composition may really crystallise or unmix. VASP then calculated the cells in r²SCAN+rVV10 at one k-point, without spin. A cell counts as relaxed if no force is over 0.15 eV/Å. A learned potential proposes how the ions follow a strain or a field, and directions in which it slides are pinned. That can leave one cell's modulus a fifth too high. The moduli are Voigt's averages, an upper bound. Neighbours are counted within 1.32 times the cation's usual distance to its three nearest anions, and their means are over the cations. The mean bond length averages each kind of bond's median. The formation energy is from the elements' crystals and molecules, whose runs had their own cutoff and k-meshes, with no correction. The electrons' responses are plain r²SCAN's. The spectrum is of independent electrons on a finer mesh, with the empty bands raised by HSE06's shift. Tauc's line is fitted where α is 30,000 to 200,000 per cm, and no gap is given where it ends well below the cells' lowest transitions. The index is at 633 nm, from ε∞ in a finite field, with that spectrum's dispersion.", "check_against_measurements": {"summary": "Against measurements on dense films and bulk glasses of oxides and oxynitrides, this method's mean error, and its root-mean-square error in a change, were: density 1% low and 5% (45 cases); Young's modulus 18% low and 21% (29 cases); index 1% high and 3% (34 cases); dielectric constant κ 3% low and 37% (76 cases); Tauc gap 13% low and 23% (31 cases, and 1 with no value). Over amorphous materials of all sorts, they were 1% high and 2% for 50 bond lengths, and 1% high and 13% for 53 coordination numbers. No formation energy or thermal conductivity was compared.", "properties": {"density": {"bar": "met", "least_change_taken_as_resolved": "12%"}, "Young's modulus": {"bar": "missed, with an error in a change of 21% (23% among films), against a bar of 11% and 64% for predicting no change", "least_change_taken_as_resolved": "26%"}, "refractive index": {"bar": "missed, with an error in a change of 4.1% among films, against a bar of 3.5% and 19% for predicting no change", "least_change_taken_as_resolved": "7%"}, "dielectric constant κ": {"bar": "missed, with an error in a change of 37% (45% among films), against a bar of 15% and 90% for predicting no change", "least_change_taken_as_resolved": "57%"}, "mean bond length": {"bar": "missed, with an error in a change of 2.7% among films, against a bar of 2% and 22% for predicting no change", "least_change_taken_as_resolved": "4%"}, "mean coordination number": {"bar": "missed, with an error in a change of 13% (15% among films), against a bar of 10% and 69% for predicting no change", "least_change_taken_as_resolved": "17%"}}}, "atoms_in_the_cell": {"Al": 8, "Ga": 22, "O": 64, "Sn": 2, "W": 5}, "density_g_per_cm3": 5.354, "youngs_modulus_gpa": 110.151, "mean_coordination": 4.676, "mean_bond_length_angstrom": 1.875, "formation_energy_ev_per_atom": -2.26, "bulk_modulus_gpa": 79.489, "shear_modulus_gpa": 43.399, "failures": [], "structure_from_the_learned_potential": {"cubic_cell_side_angstrom": 10.746, "positions_angstrom": {"Al": [[9.629, 7.803, 8.273], [3.366, 0.982, 7.477], [6.024, 4.426, 9.555], [4.12, 9.239, 1.862], [4.808, 9.431, 7.285], [0.378, 5.663, 2.097], [9.577, 1.174, 2.523], [5.991, 4.711, 4.886]], "Ga": [[0.487, 4.171, 7.006], [7.399, 7.209, 6.545], [9.8, 1.792, 8.953], [0.808, 7.436, 10.286], [8.801, 9.298, 0.56], [2.669, 3.407, 9.332], [5.57, 2.166, 6.82], [1.924, 6.448, 7.745], [1.187, 1.368, 5.23], [5.871, 10.406, 10.284], [7.073, 2.208, 3.768], [6.53, 7.693, 9.624], [3.295, 5.121, 3.29], [3.399, 9.012, 9.94], [0.675, 10.707, 0.041], [6.2, 4.849, 1.847], [1.249, 9.951, 7.818], [3.977, 2.269, 4.25], [10.382, 6.581, 5.289], [9.873, 3.675, 4.545], [7.523, 2.162, 0.422], [7.69, 4.095, 7.163]], "O": [[5.791, 8.167, 6.475], [4.442, 5.445, 1.864], [8.349, 8.925, 2.356], [1.624, 6.229, 0.738], [9.094, 9.599, 7.584], [5.697, 6.163, 10.057], [0.691, 8.247, 7.888], [1.89, 0.447, 6.63], [10.667, 10.413, 3.112], [6.754, 5.492, 6.313], [7.072, 6.521, 1.973], [9.188, 2.613, 10.479], [4.321, 10.368, 0.5], [4.147, 4.329, 9.941], [7.907, 4.712, 8.976], [10.185, 5.438, 3.814], [9.277, 7.182, 6.567], [7.799, 7.669, 4.613], [5.478, 8.9, 2.966], [0.215, 7.615, 2.269], [0.074, 2.453, 2.498], [8.606, 1.634, 7.512], [2.046, 4.571, 8.073], [9.814, 5.208, 1.034], [7.845, 1.498, 2.089], [2.999, 1.724, 8.962], [0.975, 5.839, 6.26], [7.813, 7.478, 8.41], [9.835, 8.358, 10.142], [3.117, 9.814, 8.236], [1.615, 9.148, 10.63], [4.292, 4.182, 4.511], [10.596, 6.24, 9.047], [5.483, 1.377, 3.847], [9.75, 0.121, 0.855], [3.583, 2.845, 2.224], [3.817, 2.194, 6.199], [8.944, 2.097, 4.172], [4.005, 7.933, 0.684], [7.045, 9.009, 0.107], [10.598, 3.399, 8.58], [5.273, 9.001, 9.034], [0.256, 0.382, 9.023], [0.591, 8.274, 4.857], [2.608, 9.337, 2.822], [1.663, 3.417, 0.221], [2.718, 7.149, 9.3], [1.794, 0.93, 1.089], [1.663, 4.522, 2.714], [6.075, 3.356, 8.122], [6.915, 1.015, 9.932], [6.576, 3.768, 0.424], [2.955, 6.857, 4.03], [5.537, 6.533, 4.336], [7.518, 10.575, 5.378], [9.328, 4.304, 6.27], [6.705, 3.053, 5.661], [0.667, 3.083, 5.501], [5.147, 0.417, 7.372], [2.278, 1.56, 3.81], [10.402, 0.284, 5.549], [3.741, 9.119, 5.664], [3.596, 6.544, 6.711], [6.829, 4.126, 3.39]], "Sn": [[9.66, 4.629, 9.945], [3.634, 6.055, 0.094]], "W": [[8.853, 0.165, 6.425], [1.859, 2.588, 1.824], [7.035, 7.933, 3.057], [4.169, 7.413, 5.298], [0.897, 8.933, 3.246]]}}, "structure_relaxed_by_dft": {"cubic_cell_side_angstrom": 10.682, "positions_angstrom": {"Al": [[9.568, 7.764, 8.253], [3.333, 0.956, 7.445], [5.985, 4.378, 9.505], [4.111, 9.211, 1.869], [4.783, 9.377, 7.248], [0.36, 5.646, 2.085], [9.516, 1.152, 2.532], [5.977, 4.686, 4.86]], "Ga": [[0.507, 4.134, 6.914], [7.366, 7.151, 6.537], [9.687, 1.766, 8.87], [0.809, 7.398, 10.244], [8.741, 9.265, 0.585], [2.617, 3.376, 9.295], [5.531, 2.155, 6.791], [1.897, 6.424, 7.683], [1.161, 1.312, 5.151], [5.844, 10.363, 10.208], [7.022, 2.16, 3.769], [6.493, 7.639, 9.626], [3.282, 5.121, 3.286], [3.381, 8.969, 9.89], [0.662, 10.667, 0.012], [6.199, 4.834, 1.838], [1.221, 9.888, 7.727], [3.946, 2.254, 4.232], [10.27, 6.506, 5.247], [9.857, 3.601, 4.414], [7.508, 2.141, 0.422], [7.69, 4.034, 7.113]], "O": [[5.783, 8.144, 6.409], [4.437, 5.423, 1.866], [8.311, 8.929, 2.399], [1.627, 6.188, 0.759], [8.965, 9.555, 7.539], [5.658, 6.1, 10.009], [0.687, 8.182, 7.845], [1.902, 0.42, 6.541], [10.61, 10.385, 3.107], [6.709, 5.439, 6.306], [7.05, 6.519, 1.925], [9.18, 2.595, 10.436], [4.293, 10.343, 0.5], [4.112, 4.272, 9.906], [7.882, 4.662, 8.925], [10.107, 5.413, 3.738], [9.237, 7.128, 6.573], [7.82, 7.556, 4.597], [5.425, 8.833, 3.013], [0.202, 7.597, 2.222], [0.016, 2.512, 2.573], [8.501, 1.674, 7.409], [2.049, 4.549, 8.009], [9.731, 5.202, 1.021], [7.793, 1.477, 2.094], [2.915, 1.678, 8.931], [0.994, 5.804, 6.168], [7.767, 7.425, 8.404], [9.77, 8.321, 10.09], [3.095, 9.757, 8.176], [1.607, 9.107, 10.59], [4.275, 4.162, 4.498], [10.552, 6.202, 8.997], [5.422, 1.33, 3.785], [9.687, 0.153, 0.852], [3.565, 2.859, 2.157], [3.778, 2.178, 6.172], [8.879, 1.981, 4.224], [4.012, 7.895, 0.699], [6.973, 8.957, 0.179], [10.528, 3.357, 8.478], [5.247, 8.934, 8.982], [0.22, 0.363, 8.925], [0.576, 8.219, 4.839], [2.602, 9.312, 2.815], [1.568, 3.432, 0.222], [2.71, 7.115, 9.251], [1.738, 0.955, 1.097], [1.646, 4.507, 2.729], [6.035, 3.327, 8.088], [6.972, 0.977, 9.834], [6.54, 3.724, 0.426], [2.953, 6.87, 3.977], [5.545, 6.488, 4.294], [7.428, 10.472, 5.293], [9.295, 4.298, 6.148], [6.663, 3.015, 5.611], [0.692, 3.038, 5.426], [5.13, 0.419, 7.368], [2.261, 1.56, 3.737], [10.344, 0.207, 5.541], [3.724, 9.111, 5.639], [3.584, 6.538, 6.647], [6.835, 4.097, 3.376]], "Sn": [[9.642, 4.585, 9.878], [3.619, 6.017, 0.102]], "W": [[8.751, 0.171, 6.349], [1.828, 2.61, 1.84], [7.01, 7.889, 3.069], [4.183, 7.415, 5.245], [0.892, 8.888, 3.232]]}}, "run_times": ["melt and quench on the learned potential PET-MAD-S 1.6 (with VASP's single points, to correct its pressure), 6 runs (97 to 101 atoms): 1,583 to 5,340 s each on 16 vCPUs (AMD EPYC, Intel Xeon).", "r²SCAN+rVV10 relaxation in VASP, 6 runs (97 to 101 atoms): 800 to 1,740 s each on 16 vCPUs (AMD EPYC, Intel Xeon).", "r²SCAN response to a field in VASP, 4 runs (97 to 101 atoms): 1,374 to 4,107 s each on 16 vCPUs (AMD EPYC, Intel Xeon).", "r²SCAN+rVV10 force constants in VASP, 4 runs (97 to 101 atoms): 1,014 to 1,884 s each on 16 vCPUs (AMD EPYC, Intel Xeon).", "r²SCAN+rVV10 elastic constants in VASP, 6 runs (97 to 101 atoms): 1,855 to 2,803 s each on 16 vCPUs (AMD EPYC).", "HSE06 levels in VASP, 4 runs (97 to 101 atoms): 244 to 358 s each on 16 vCPUs (AMD EPYC, Intel Xeon).", "r²SCAN optical spectrum in VASP, 4 runs (97 to 101 atoms): 1,705 to 2,801 s each on 16 vCPUs (AMD EPYC, Intel Xeon)."]}